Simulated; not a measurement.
{"formula": "SrAg2GeSi", "space_group": "I4mm", "property": "surface energy and work function", "of": {"face": "(1 0 1)", "terminations": ["Ag, with Ge at 0.60 Å beneath it as cut", "Sr, with Ag at 1.04 Å and Si at 1.57 Å beneath it as cut"]}, "method": {"name": "r²SCAN on a slab", "program": "dft", "known_error": "In our r²SCAN tests, work functions were 0.2 eV too low on average and up to 0.7 (37 faces of 16 crystals), and five elements' mean surface energies within 21% of measurement; compounds' are untested."}, "notes": ["The surface stress is rough: in our test on one face of a metal, it went from 0.8 to 1.9 N/m with the mesh and the thickness.", "The cut breaks 15.7 Sr–Ag (3.43 to 3.49 Å), 7.8 Ag–Ag (3.13 Å), 7.8 Sr–Ge (3.33 Å), 7.8 Sr–Si (3.36 Å), 3.9 Ag–Ge (2.70 Å) and 3.9 Ag–Si (2.61 Å) bonds per nm², for the two new faces together.", "The slab's two sides differ, so its energy and stress are their means, and any pair of numbers is in the order of the terminations.", "The slab is bare and stoichiometric. A learned potential (PET-OMat) chose its cut and starting positions, from which r²SCAN relaxed it, with its middle held. A reconstruction may have been missed, and no other thickness was tried."], "structure": {"cell": {"a": 4.42, "c": 10.66}, "sites": [["Sr", "2a", 0, 0, 0], ["Ag", "4b", 0, 0.5, 0.2465], ["Ge", "2a", 0, 0, 0.3924], ["Si", "2a", 0, 0, 0.6163]], "relaxed_in": "r²SCAN", "starting_structure": "a calculated one from the Open Quantum Materials Database", "slab": {"atoms": 20, "thickness_A": 16.3, "surface_cell": {"a": 4.42, "b": 6.18, "gamma": 111.0}}}, "values": {"mean_surface_energy_J_per_m2": 1.01, "work_function_eV": [4.66, 1.89], "mean_tensile_surface_stress_averaged_over_directions_N_per_m": 0.4, "outer_atoms_move_out_from_slab_middle_A": [{"Ag": -0.36}, {"Sr": -0.25}]}, "ground_state": {"method": "r²SCAN", "program": "dft", "energy_above_hull_meV_per_atom": 10, "magnetic_order": "none"}, "notes_on_the_results": {"notes": ["Another cut of this face gives 0.95 J/m², as the mean of its two sides."]}, "run_times": {"this_property": ["The learned potential PET-OMat, first guess at the structure, which DFT may not use (5 atoms): 12 s on 4 vCPUs (AMD EPYC).", "The learned potential PET-OMat, screening and relaxations of candidate slabs, 3 runs (at most 112 atoms): from 32 s (1 face) to 2.4 min (12 faces) on 16 vCPUs, summing to 3.7 min.", "r²SCAN relaxation in a fixed cell, 5 runs (cell with vacuum, 5 steps): from 16 s (15 atoms, 81 k-points) to 69 s (30 atoms, 45 k-points) on 16 vCPUs (AMD EPYC), summing to 4.3 min.", "r²SCAN single point, 6 runs: from 33 s (10 atoms, 1,183 k-points) to 3.4 min (40 atoms, 63 k-points, cell with vacuum) on 16 vCPUs, summing to 8.2 min.", "r²SCAN single point, 4 runs: from 18 s (5 atoms, 13×13×13 k-mesh) to 70 s (5 atoms, 2,025 k-points) on 4 vCPUs (AMD EPYC), summing to 2.9 min.", "Together these used 4.5 vCPU-hours.", "These runs were for 5 cuts of its faces together."]}}